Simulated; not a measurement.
{"formula": "Tl3Mg2USe6", "space_group": "C2/m", "property": "altermagnetism and spin splitting", "method": {"name": "r²SCAN+rVV10", "program": "dft", "known_error": "Its classing of a given order agreed with a second analysis for all 137 antiferromagnets in our tests, so it is as sure as the calculated order and structure."}, "notes": ["The values leave out spin–orbit coupling.", "The remaining notes are on the crystal's structure and ground state.", "A partly filled 5f shell has several states in r²SCAN, and a calculation can end in one that is up to 0.1 eV per atom above the lowest, with another gap and another ranking of the magnetic orders.", "The moments on uranium are the spins alone, without the orbital moment, which opposes the spin and is usually as large or larger. The real moments on uranium, and their order, may be quite different, or they may vanish.", "r²SCAN puts the filled 5f levels of uranium too high and the empty ones too low, so the real gap may be much wider than r²SCAN's.", "r²SCAN+rVV10 can choose the wrong magnetic order, or give one to a crystal that really has none."], "structure": {"cell": {"a": 6.9, "b": 11.954, "c": 8.041, "beta": 106.56}, "sites": [["Tl", "2a", 0, 0, 0], ["Tl", "4g", 0, 0.333, 0], ["Mg", "4h", 0, 0.1667, 0.5], ["U", "2d", 0, 0.5, 0.5], ["Se", "4i", 0.235, 0, 0.7008], ["Se", "8j", 0.2323, 0.3342, 0.6988]], "relaxed_in": "r²SCAN+rVV10", "starting_structure": "a calculated one from the Alexandria database"}, "values": {"is_altermagnet": false, "largest_spin_moment_within_a_sphere_μB": 1.39}, "ground_state": {"method": "r²SCAN+rVV10", "program": "dft", "energy_above_hull_meV_per_atom": 0, "magnetic_order": "antiferromagnetic"}, "notes_on_the_results": {"notes": ["In the calculated order, spins are parallel out to 6.90 Å, and opposed in all of the U–U pairs at 8.04 Å and in all at 8.98 Å. The real crystal's pattern can be another.", "It isn't an altermagnet, since a translation takes one spin's atoms to the other's, which makes the two spins' bands the same at every k-point. None of the orders that were searched is one."]}}